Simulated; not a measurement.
{"formula": "Cu2CdSnSe2S2", "space_group": "Fmm2", "property": "effective masses", "method": {"name": "r²SCAN without spin–orbit coupling or phonons, as the bare bands' conductivity masses, averaged over each edge's carriers at 300 K", "program": "The DFT code and BoltzTraP2 26.3.1"}, "notes": ["A carrier's mass is the harmonic mean over directions.", "The distance to the next band is the least at one k-point, among the states within 0.1 eV of the edge.", "A density-of-states mass gives the effective density of states at 300 K, and can lie under the conductivity mass where a band isn't parabolic.", "Spin–orbit coupling on its heavy atoms can change the masses markedly.", "The remaining notes are on the crystal's structure and ground state.", "The ground state's two gaps alone don't show whether spin–orbit coupling has inverted the bands.", "r²SCAN puts Cu's and Ag's filled d levels too high, so such a compound's gap is typically 0.6 to 1.1 eV too narrow, and can close."], "caution": "Some of these results are doubtful; see the notes after them.", "structure": {"cell": {"a": 8.077, "b": 8.073, "c": 11.194}, "sites": [["Cu", "8b", 0.25, 0.25, 0], ["Cd", "4a", 0, 0, 0.2284], ["Sn", "4a", 0, 0, 0.7347], ["Se", "8d", 0.2465, 0, 0.8779], ["S", "8c", 0, 0.2393, 0.598]], "relaxed_in": "r²SCAN", "starting_structure": "a calculated one from the Open Quantum Materials Database"}, "values": {"electron_mass_mₑ": 0.092, "electron_masses_by_direction_mₑ": {"along c": 0.079, "along a": 0.097, "along b": 0.11}, "electron_density_of_states_mass_mₑ": 0.079, "effective_density_of_conduction_states_at_300_K_per_cm3": 5.6e+17, "conduction_bottom_at": "Γ", "distance_to_the_next_conduction_band_eV": 1.91, "hole_mass_mₑ": 1.1, "hole_masses_by_direction_mₑ": {"along b": 0.76, "along c": 1.1, "along a": 1.6}, "hole_density_of_states_mass_mₑ": 1.7, "effective_density_of_valence_states_at_300_K_per_cm3": 5.7e+19, "valence_top_at": "Γ", "distance_to_the_next_valence_band_eV": 0.0}, "ground_state": {"method": "r²SCAN", "program": "dft", "energy_above_hull_meV_per_atom": 20, "magnetic_order": "none"}, "notes_on_the_results": {"notes": ["The gap of these bands, 0.19 eV, is well under HSE06's with spin–orbit coupling, 0.82, so a light band's mass is probably too light."], "on_the_method": {"known_error": "These bands' gap is far from HSE06's, which our tests don't cover, and a light band's mass can then be off by a factor of two or more."}}, "run_times": {"this_property": ["r²SCAN single point with band energies (8 atoms, 128 k-points, bands at 58 k-points): 21 s on 4 vCPUs (AMD EPYC).", "r²SCAN single point with band energies, 5 runs (8 atoms, 128 k-points): from 17 s (bands at 256 k-points) to 44 s (bands at 320 k-points) on 16 vCPUs, summing to 2.3 min.", "BoltzTraP2, band interpolation and Boltzmann transport (8 atoms, 4 bands, 803 irreducible k-points): 26 s on 4 vCPUs (Intel Xeon).", "Together these used 40 vCPU-minutes."]}}